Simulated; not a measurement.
{"defect": "a vacancy of O", "passivant": "NH", "place": "2.6 Å into the amorphous SiO₂ from interface 1, the Si face, (0001), of 4H-SiC under SiO₂", "stack": "SiO₂ on the polar faces of 4H-SiC", "series": ["the passivants of one O vacancy (at O278, a vacancy of O) in a stack of SiO₂ on the polar faces of 4H-SiC, by the passivant", "NH at the O vacancy of amorphous SiO₂ in a stack of SiO₂ on the polar faces of 4H-SiC, by its depth at interface 1, the Si face, (0001), of 4H-SiC under SiO₂"], "model": "The clean cell has 282 atoms and is 11.1 × 11.1 Å in the plane. It repeats 15 Å of 4H-SiC and 11 Å of amorphous SiO₂, with no vacuum. In the plane the 4H-SiC has r²SCAN's lattice constant (a = 3.078 Å). The film is one small, fully bonded network of about 2.2 g/cm³, which stands in for the glass. Interface 1 has 11 Si–O bonds to the film, with one C adatom on three Si. Interface 2 has eight C–Si and three C–O bonds to the film. The cell is one of 48 networks that were annealed by switching bonds under a model of springs, with eight H atoms on chosen sorts of site. The learned potential PET-MAD relaxed the lowest, and r²SCAN chose among eight for a low energy, a clean gap, a small field in the channel and a usual density. The cell was aged until 47 anneals and pushes with PET-MAD proposed nothing that r²SCAN put 0.01 eV lower. r²SCAN then relaxed its atoms and its period. A real interface has many local structures, and this is only one.", "method": "Plane-wave PAW DFT in our DFT code, with waves that fade out about a cutoff of 510 eV and end at 561, the one k-point (¼, ¼, ¼) and 0.01 eV of Gaussian smearing. The meta-GGA r²SCAN and the screened hybrid HSE06 each relaxed all the atoms, at a fixed lattice. The learned potential PET-MAD, which knows no charge, relaxed 48 starts of the bare defect and 138 with the passivant, and proposed their forms. Rough neutral single points, and then the relaxed states' orbitals, suggested which charges could be stable with the Fermi level between about -1.6 and 4.7 eV on HSE06's scale below. No charge past ±4 was tried, nor past ±2 in a cell that differs from the clean one only by an O atom or an added H. r²SCAN relaxed the likeliest forms, and any that were built by rule, with the charge +2, +1 or 0 when bare and +4, +3, +2, +1, 0, −1 or −2 with the passivant. In each charge that the bare defect or the passivated one held, it also relaxed any new form among the lowest two that another learned potential found from those forms and 32 or more distortions. For the bare and the passivated defect that search had two rounds, whose starts and forms are counted together, repeats included. The second had more and other distortions, and handed up to twice as many forms to r²SCAN. HSE06 relaxed the lowest of them, and further starts. Each charge's lowest state was then solved again with a free spin and a search for lower electronic states. A charge counts only if it stays at the defect, and its periodic images are removed by this study's own solution of Komsa and Pasquarello's model for layered dielectrics. The single points are only of the charges that HSE06 holds. So small a cell can't show a shallow level. A layer's band edges are calculated apart, in the same functional on a k-mesh, and lined up by the potential at its inner atoms. They are the bulk material's, and lack a thin layer's confinement, though a monolayer's are those of the lone sheet. A crystal's have r²SCAN's shift from spin–orbit coupling, which nothing else has, and a glass's lie in the tails of its bands. No energy has vibrations or temperature.", "known_errors": "Against 10 measured activation energies of H₂'s reaction with dangling bonds and of the H's loss, with zero-point terms, HSE06 was 0.35 eV off on average (16% of their size). That missed our marks, but beat predicting no change between like cases. The others' mean misses were: HISS 0.36 eV (17%), r²SCAN 0.39 eV (18%). At the Si and Ge of a channel, its barriers counted from H₂ in the gas were on average 0.33 eV too low (21%), and its energies to free an H atom 0.48 eV too high (18%). Some of the measured barriers count from H₂ dissolved in the oxide, which could move that first error by 0.1 eV (6%) either way. Those are all in Si, SiGe, SiC or SiO₂, and no other material's, passivant's or step's energy was checked. r²SCAN's anharmonic X–H stretches were on average 2.6% from 12 measured ones, some of them on free surfaces. That failed our check, as it did no better between like cases than predicting no change. Against 10 measured levels of dangling bonds at Si and SiC under SiO₂, HSE06 was 0.58 eV off on average (28% of the gap). That failed our check, as it did no better between like cases than predicting no change. On Si its +1/0 levels were on average 0.31 eV too low (28%), and its 0/−1 levels 0.13 eV too high (12%). On SiC those of a C adatom over a second-layer C, which may not be the measured centre, were 2.01 eV too high (62%). On the hollow site, which was tried afterwards, its +1/0 level was 0.43 eV too low (13%), and its 0/−1 level 0.92 eV too high (28%). Against 46 measured levels of main-group defects in bulk crystals, placed in the middle of such stacks' channels, HSE06 gave a value for 43, and was 0.13 eV off on average (7% of the gap). That missed our marks, but beat predicting no change between like cases. Against 24 measured levels of transition metals placed likewise, HSE06 was 0.18 eV off on average (13% of the gap). That passed our check. Against 9 measured levels in insulators, which are less surely assigned, HSE06 gave a value for 7, and was 0.54 eV off on average (8% of the insulator's calculated gap), mostly too low. That missed our marks, but beat predicting no change between like cases. Against 36 measured valence offsets at insulators, HSE06 was 0.73 eV off on average (36% of their size), mostly too low. That missed our marks, but beat predicting no change between like cases. HSE06's isotropic hyperfine couplings were a median of 22% from 9 measured ones. That missed our marks, but beat predicting no change between like cases. This stack's HSE06 barrier for holes from 4H-SiC into amorphous SiO₂, at its (0001) face, is 0.64 eV (23%) under the median of 4 laboratories' measurements, which span 1.1 eV. This stack's HSE06 barrier for electrons from the valence edge of 4H-SiC into amorphous SiO₂, at its (0001) face, is 0.72 eV (12%) under one laboratory's measurement. A 4×4 k-mesh moved r²SCAN's formation energies of seven defects by up to 0.03 eV (about 1%) in a stack on Si that is 12 Å wide, and a Si vacancy's by 0.18 eV (about 5%) in one of 11 Å. The search for forms had one round unless the method says two, and it can miss a lower one, above all in a glass. After one round, a harder search put some charge over 0.1 eV lower in r²SCAN in 18 of 70 random defects, by 0.55 eV on average (19% of those formation energies) and up to 1.3. After two, a third round did so in 8 of 50 others, by 0.47 eV on average (23% of those formation energies) and up to 1.0. A state with fewer than two unpaired electrons had our DFT code's light search for lower electronic states, and its standard one lowered none of 180 such states. In 139 defects, VASP's r²SCAN levels on the same structures differed by 0.02 eV on average (0.8% of the first layer's HSE06 gap). In 73 cases drawn at random, a wider search from another seed found a passivated form over 0.1 eV lower in r²SCAN for 21, by up to 3.44 eV (74% of its binding energy). In 69 cases, VASP's r²SCAN binding energy on the same structures differed by 0.03 eV on average (0.5%).", "notes": ["In HSE06's charge +2 the group has come apart, as H284 has left it.", "In HSE06's charge +1 the group has come apart, as H284 has left it.", "In HSE06's charge −1 the group has come apart, as H284 has left it.", "In HSE06's charge −2 the group has come apart, as H284 has left it.", "Bare: The defect may have further levels in its own layer's wider gap, since a charge whose orbital lies in the bands of 4H-SiC can't be kept on it here.", "With the passivant: In HSE06 these atoms have left their sites in the clean stack, by up to 2.1 Å: in charge +2, +1, −1 and −2, C181. The energies and levels of such a charge include that rearrangement.", "With the passivant: In HSE06's charge +2 and +1 the defect's rebonding has left Si176 short of a bond, about 4 Å away and 0.8 Å into the 4H-SiC from interface 1, the Si face, (0001), of 4H-SiC under SiO₂. In charge +1 an unpaired electron is centred there. In HSE06's charge −2 the defect's rebonding has left Si178 short of a bond, about 3 Å away and 0.5 Å into the 4H-SiC from interface 1, the Si face, (0001), of 4H-SiC under SiO₂. A carrier on such an atom counts as staying at the defect, but the place given and the model of the images don't follow it there. ", "With the passivant: The defect may have further levels in its own layer's wider gap, since a charge whose orbital lies in the bands of 4H-SiC can't be kept on it here.", "With the passivant: At a level outside the gap of 4H-SiC, one of the two charges would in time give its carrier to those bands. It stays at the defect here, since this thin cell's gap is wider or its own atoms hold it."], "conventions": "Edges, levels and orbitals count from each functional's own valence edge of 4H-SiC, where that layer comes nearest to the bare defect. A built-in field makes that edge vary with depth, which moves any energy that changes the charge. A binding energy is what it takes to remove the passivant, and a reaction energy is negative where passivation gives energy off. An energy at an edge or at mid-gap has the Fermi level there in 4H-SiC, and each defect in its lowest held charge. Atoms keep their numbers in the clean stack, added ones follow those, and z runs across the layers. Each near atom is at its periodic image nearest the defect, so a bond may cross the cell's edge. An IAO charge is an atom's charge in our DFT code's intrinsic atomic orbitals.", "band_edges_eV": {"HSE06": {"4H-SiC": {"valence": 0.0, "conduction": 3.13}, "amorphous SiO₂": {"valence": -2.28, "conduction": 5.19}}, "HISS": {"4H-SiC": {"valence": 0.0, "conduction": 3.67}, "amorphous SiO₂": {"valence": -2.64, "conduction": 5.9}}, "TASK": {"4H-SiC": {"valence": 0.0, "conduction": 2.96}, "amorphous SiO₂": {"valence": -2.11, "conduction": 6.38}}, "r²SCAN": {"4H-SiC": {"valence": 0.0, "conduction": 2.6}, "amorphous SiO₂": {"valence": -1.86, "conduction": 4.5}}, "G₀W₀ from HSE06, in the bulk crystal, on HSE06's scale, with no like correction to the defect's levels": {"known_error": "G₀W₀'s edges aren't shown to be better than the hybrids'. It has no vertex terms or vibrations, its gap of Si is 1.41 eV, or 26% over the 1.12 measured at room temperature, and a start from r²SCAN made seven crystals' gaps 6 to 15% narrower.", "4H-SiC": {"valence": -0.68, "conduction": 3.01}}}, "binding_energy_eV": {"against a free NH radical": {"with both in charge 0": {"HSE06": 6.18, "HISS": 6.37, "r²SCAN": 6.33}, "at mid-gap": {"HSE06": 6.18, "HISS": 6.37, "r²SCAN": 6.33}, "at the conduction edge": {"HSE06": 6.25, "HISS": 6.67, "r²SCAN": 6.45}}}, "reaction_energy_at_mid-gap_eV": {"exchanging atoms with N₂ molecules and H₂ molecules": {"HSE06": -2.71, "HISS": -3.07, "r²SCAN": -2.87}, "from NH₃, giving off H₂": {"HSE06": -1.6, "HISS": -1.84, "r²SCAN": -1.88}}, "effect on the gap of 4H-SiC": {"bare, it is neutral across the gap, apart from carriers that the stack's own atoms trap beside it; with the passivant, it has a deep level in the gap": ["HSE06", "HISS", "TASK", "r²SCAN"]}, "lowest_held_charges_as_the_Fermi_level_rises_through_that_gap": {"bare": {"HSE06": ["+2 (with carriers in a trap beside the site)", "0"], "HISS": ["+2 (with carriers in a trap beside the site)", "0"], "TASK": ["+2 (with carriers in a trap beside the site)", "0"], "r²SCAN": ["+2 (with carriers in a trap beside the site)", "0"]}, "passivated": {"HSE06": ["+2", "+1", "0", "−1"], "HISS": ["+2", "+1", "0", "−1"], "TASK": ["+2", "0"], "r²SCAN": ["+2", "+1", "0", "−1"]}}, "charge_transition_levels_eV": {"bare": {"+2/+1, which are never the lowest together in HSE06, with carriers in a trap beside the site": {"HSE06": 1.13, "HISS": 1.38, "TASK": 0.7, "r²SCAN": 0.61}, "+1/0, which are never the lowest together in HSE06, with carriers in a trap beside the site": {"HSE06": 0.14, "HISS": 0.56, "TASK": -0.26, "r²SCAN": -0.12}}, "passivated": {"+2/+1": {"HSE06": 1.23, "HISS": 1.49, "TASK": 0.89, "r²SCAN": 0.75}, "+1/0": {"HSE06": 1.3, "HISS": 1.72, "TASK": 0.78, "r²SCAN": 1.03}, "0/−1": {"HSE06": 3.06, "HISS": 3.38, "TASK": 3.04, "r²SCAN": 2.48}, "−1/−2": {"HSE06": 3.43, "HISS": 3.98, "TASK": 3.57, "r²SCAN": 3.08}}}, "agreement_of_the_functionals": {"spread_of_the_binding_energy_at_mid-gap": "0.19 eV, or 3% of HSE06's binding energy", "all_give_the_reaction_with_the_elements_one_sign": true}, "bare_at_mid-gap_in_HSE06": [{"charge": "0", "net_spin_moment_mu_B": 0, "atoms": [{"atom": "Si215", "bonds_angstrom": {"O253": 1.626, "O232": 1.641, "O250": 1.643, "Si200": 2.414}, "bond_angles_degrees": [103.7, 103.8, 108.0, 108.8, 110.3, 121.7], "iao_charge": 1.38, "iao_charge_in_the_clean_stack": 1.83}, {"atom": "Si200", "bonds_angstrom": {"O190": 1.608, "O227": 1.628, "O244": 1.654, "Si215": 2.414}, "bond_angles_degrees": [95.2, 106.1, 108.1, 109.0, 111.8, 124.6], "iao_charge": 1.38, "iao_charge_in_the_clean_stack": 1.82}], "distances_across_the_defect_angstrom": {"Si215–Si200": 2.41}, "new_bonds_angstrom": {"Si200–Si215": 2.41}, "largest_move_of_a_host_atom_angstrom": {"within 5 Å": 0.4, "beyond": 0.2}, "included_correction_for_periodic_images_eV": 0.0}], "passivated_in_HSE06": [{"charge": "+2", "net_spin_moment_mu_B": 0, "atoms": [{"atom": "N283", "bonds_angstrom": {"C181": 1.298, "Si200": 1.818, "Si215": 1.838}, "bond_angles_degrees": [110.4, 120.9, 128.7], "iao_charge": -0.54}, {"atom": "H284", "bonds_angstrom": {"C181": 1.099}, "iao_charge": 0.2}, {"atom": "Si176", "bonds_angstrom": {"C163": 1.8, "C158": 1.802, "C160": 1.805}, "bond_angles_degrees": [116.9, 117.6, 120.1], "iao_charge": 1.18, "iao_charge_in_the_clean_stack": 0.99}, {"atom": "C181", "bonds_angstrom": {"H284": 1.099, "N283": 1.298, "Si175": 1.978}, "bond_angles_degrees": [105.8, 112.6, 141.4], "iao_charge": -0.1, "iao_charge_in_the_clean_stack": -0.78}, {"atom": "Si178", "bonds_angstrom": {"H182": 1.483, "C153": 1.873, "C152": 1.875, "C160": 1.903}, "bond_angles_degrees": [106.2, 109.6, 109.8, 110.1, 110.4, 110.7], "iao_charge": 0.92, "iao_charge_in_the_clean_stack": 1.0}, {"atom": "H182", "bonds_angstrom": {"Si178": 1.483}, "iao_charge": -0.11, "iao_charge_in_the_clean_stack": 0.19}], "new_bonds_angstrom": {"Si178–H182": 1.48, "C181–N283": 1.3, "C181–H284": 1.1, "Si200–N283": 1.82, "Si215–N283": 1.84}, "broken_bonds_angstrom": {"Si176–C181": 4.08, "Si178–C181": 3.75, "C181–H182": 3.23}, "largest_move_of_a_host_atom_angstrom": {"within 5 Å": 2.16, "beyond": 0.3}, "localised_orbitals": [{"eV": 1.66, "spin": "both", "filling": 0.0, "share_on_the_near_atoms": 0.47, "largest_shares": {"Si176": 0.22, "C181": 0.18, "N283": 0.1, "C160": 0.05}}, {"eV": 1.79, "spin": "both", "filling": 0.0, "share_on_the_near_atoms": 0.55, "largest_shares": {"C181": 0.25, "Si176": 0.18, "N283": 0.14, "H284": 0.04}}], "included_correction_for_periodic_images_eV": 0.45}, {"charge": "+1", "net_spin_moment_mu_B": 1, "atoms": [{"atom": "N283", "bonds_angstrom": {"C181": 1.303, "Si200": 1.811, "Si215": 1.835}, "bond_angles_degrees": [110.4, 120.9, 128.7], "iao_charge": -0.56}, {"atom": "H284", "bonds_angstrom": {"C181": 1.098}, "iao_charge": 0.2}, {"atom": "Si176", "bonds_angstrom": {"C163": 1.878, "C160": 1.878, "C158": 1.88}, "bond_angles_degrees": [109.8, 110.2, 112.9], "iao_charge": 0.76, "iao_charge_in_the_clean_stack": 0.99}, {"atom": "C181", "bonds_angstrom": {"H284": 1.098, "N283": 1.303, "Si175": 1.984}, "bond_angles_degrees": [105.5, 112.5, 141.8], "iao_charge": -0.1, "iao_charge_in_the_clean_stack": -0.78}, {"atom": "Si178", "bonds_angstrom": {"H182": 1.485, "C153": 1.881, "C152": 1.882, "C160": 1.885}, "bond_angles_degrees": [107.9, 109.2, 109.3, 109.9, 110.1, 110.5], "iao_charge": 0.91, "iao_charge_in_the_clean_stack": 1.0}, {"atom": "H182", "bonds_angstrom": {"Si178": 1.485}, "iao_charge": -0.12, "iao_charge_in_the_clean_stack": 0.19}], "new_bonds_angstrom": {"Si178–H182": 1.49, "C181–N283": 1.3, "C181–H284": 1.1, "Si200–N283": 1.81, "Si215–N283": 1.84}, "broken_bonds_angstrom": {"Si176–C181": 3.86, "Si178–C181": 3.72, "C181–H182": 3.21}, "largest_move_of_a_host_atom_angstrom": {"within 5 Å": 2.13, "beyond": 0.2}, "hirshfeld_spins": {"Si176": 0.54}, "hyperfine_couplings_MHz": [{"atom": "Si176", "isotope": "Si-29", "isotropic": -502.3, "principal_values": [-640.4, -433.4, -433.1]}, {"atom": "C160", "isotope": "C-13", "isotropic": 26.3, "principal_values": [20.7, 21.2, 36.9]}, {"atom": "Si145", "isotope": "Si-29", "isotropic": -28.2, "principal_values": [-33.7, -25.9, -25.0]}, {"atom": "C163", "isotope": "C-13", "isotropic": 21.2, "principal_values": [16.1, 16.3, 31.3]}], "localised_orbitals": [{"eV": 0.5, "spin": "up", "filling": 1.0, "share_on_the_near_atoms": 0.74, "largest_shares": {"Si176": 0.47, "C160": 0.08}}, {"eV": 2.08, "spin": "down", "filling": 0.0, "share_on_the_near_atoms": 0.9, "largest_shares": {"C181": 0.41, "N283": 0.21, "H284": 0.08}}, {"eV": 2.12, "spin": "up", "filling": 0.0, "share_on_the_near_atoms": 0.91, "largest_shares": {"C181": 0.44, "N283": 0.23, "H284": 0.08}}, {"eV": 2.86, "spin": "down", "filling": 0.0, "share_on_the_near_atoms": 0.65, "largest_shares": {"Si176": 0.39}}], "included_correction_for_periodic_images_eV": 0.15}, {"charge": "0", "net_spin_moment_mu_B": 0, "atoms": [{"atom": "N283", "bonds_angstrom": {"H284": 1.012, "Si200": 1.693, "Si215": 1.695}, "bond_angles_degrees": [109.6, 113.5, 132.9], "iao_charge": -1.08}, {"atom": "H284", "bonds_angstrom": {"N283": 1.012}, "iao_charge": 0.32}], "new_bonds_angstrom": {"Si200–N283": 1.69, "Si215–N283": 1.7, "N283–H284": 1.01}, "largest_move_of_a_host_atom_angstrom": {"within 5 Å": 0.11, "beyond": 0.06}, "included_correction_for_periodic_images_eV": 0.0, "near_atoms_angstrom": {"H284": [-0.13, 0.41, -0.27], "N283": [0.13, -0.41, 0.27], "Si215": [-1.12, -1.56, 0.16], "Si200": [1.33, -0.13, 1.42], "O230": [-1.79, 1.33, -1.39], "O244": [1.5, 1.5, 1.56], "H182": [1.41, 2.17, -0.77], "O253": [-1.33, -1.9, -1.4], "O232": [-2.48, -0.9, 0.78], "O190": [2.75, -0.78, 1.04], "O227": [0.87, -0.84, 2.8], "C181": [1.41, 2.11, -1.85], "H191": [3.1, -0.59, 0.16], "O250": [-0.77, -2.97, 0.89], "O224": [-1.03, 2.96, 0.66], "O274": [-1.84, 1.17, 2.4], "Si175": [1.05, 0.57, -3.11], "Si205": [-2.13, 2.62, -0.47], "Si170": [-1.97, 1.11, -3.02]}}, {"charge": "−1", "net_spin_moment_mu_B": 1, "atoms": [{"atom": "N283", "bonds_angstrom": {"C181": 1.417, "Si200": 1.731, "Si215": 1.733}, "bond_angles_degrees": [107.8, 123.9, 128.3], "iao_charge": -0.79}, {"atom": "H284", "bonds_angstrom": {"C181": 1.09}, "iao_charge": 0.18}, {"atom": "C181", "bonds_angstrom": {"H284": 1.09, "N283": 1.417, "Si175": 1.86}, "bond_angles_degrees": [109.1, 111.7, 139.1], "iao_charge": -0.41, "iao_charge_in_the_clean_stack": -0.78}, {"atom": "Si176", "bonds_angstrom": {"C160": 1.96, "C158": 1.977, "C163": 1.99}, "bond_angles_degrees": [101.7, 102.4, 103.9], "iao_charge": 0.32, "iao_charge_in_the_clean_stack": 0.99}, {"atom": "Si178", "bonds_angstrom": {"H182": 1.483, "C160": 1.863, "C153": 1.893, "C152": 1.897}, "bond_angles_degrees": [107.7, 108.4, 109.1, 110.4, 110.6, 110.6], "iao_charge": 0.9, "iao_charge_in_the_clean_stack": 1.0}, {"atom": "H182", "bonds_angstrom": {"Si178": 1.483}, "iao_charge": -0.11, "iao_charge_in_the_clean_stack": 0.19}], "new_bonds_angstrom": {"Si178–H182": 1.48, "C181–N283": 1.42, "C181–H284": 1.09, "Si200–N283": 1.73, "Si215–N283": 1.73}, "broken_bonds_angstrom": {"Si176–C181": 3.47, "Si178–C181": 3.63, "C181–H182": 3.17}, "largest_move_of_a_host_atom_angstrom": {"within 5 Å": 1.95, "beyond": 0.19}, "hirshfeld_spins": {"C181": 0.53, "N283": 0.14}, "hyperfine_couplings_MHz": [{"atom": "C181", "isotope": "C-13", "isotropic": 71.3, "principal_values": [6.5, 8.1, 199.4]}, {"atom": "Si176", "isotope": "Si-29", "isotropic": -85.5, "principal_values": [-92.4, -83.0, -81.1]}, {"atom": "H284", "isotope": "H-1", "isotropic": -45.2, "principal_values": [-76.2, -44.8, -14.7]}, {"atom": "Si175", "isotope": "Si-29", "isotropic": 40.8, "principal_values": [36.6, 40.7, 45.0]}], "localised_orbitals": [{"eV": 1.5, "spin": "up", "filling": 1.0, "share_on_the_near_atoms": 0.86, "largest_shares": {"C181": 0.33, "N283": 0.18, "Si176": 0.1, "H284": 0.07}}, {"eV": 2.11, "spin": "down", "filling": 1.0, "share_on_the_near_atoms": 0.66, "largest_shares": {"Si176": 0.47}}, {"eV": 2.25, "spin": "up", "filling": 1.0, "share_on_the_near_atoms": 0.69, "largest_shares": {"Si176": 0.4, "C181": 0.11}}], "included_correction_for_periodic_images_eV": 0.1}, {"charge": "−2", "net_spin_moment_mu_B": 0, "atoms": [{"atom": "N283", "bonds_angstrom": {"C181": 1.495, "Si215": 1.703, "Si200": 1.704}, "bond_angles_degrees": [104.7, 125.1, 130.2], "iao_charge": -0.87}, {"atom": "H284", "bonds_angstrom": {"C181": 1.094}, "iao_charge": 0.18}, {"atom": "Si176", "bonds_angstrom": {"C160": 1.945, "C158": 1.982, "C163": 1.99}, "bond_angles_degrees": [101.8, 102.4, 104.0], "iao_charge": 0.34, "iao_charge_in_the_clean_stack": 0.99}, {"atom": "C181", "bonds_angstrom": {"H284": 1.094, "H182": 1.097, "N283": 1.495, "Si175": 1.918}, "bond_angles_degrees": [99.0, 101.0, 102.6, 107.9, 109.3, 133.2], "iao_charge": -0.47, "iao_charge_in_the_clean_stack": -0.78}, {"atom": "Si178", "bonds_angstrom": {"C160": 1.964, "C153": 1.999, "C152": 2.013}, "bond_angles_degrees": [100.6, 103.1, 103.4], "iao_charge": 0.26, "iao_charge_in_the_clean_stack": 1.0}], "new_bonds_angstrom": {"C181–N283": 1.49, "C181–H284": 1.09, "Si200–N283": 1.7, "Si215–N283": 1.7}, "broken_bonds_angstrom": {"Si176–C181": 3.46, "Si178–C181": 3.43}, "largest_move_of_a_host_atom_angstrom": {"within 5 Å": 1.9, "beyond": 0.23}, "localised_orbitals": [{"eV": 0.17, "spin": "both", "filling": 1.0, "share_on_the_near_atoms": 0.77, "largest_shares": {"N283": 0.41, "H284": 0.08, "C181": 0.06}}, {"eV": 2.57, "spin": "both", "filling": 1.0, "share_on_the_near_atoms": 0.68, "largest_shares": {"Si176": 0.44}}], "included_correction_for_periodic_images_eV": 0.39}], "hydrogen's_vibrations_in_r²SCAN": {"charge": "0", "stretches_with_only_that_bond's_atoms_moving_per_cm": [{"bond": "N283–H284", "length_angstrom": 1.014, "with_H": {"harmonic": 3524, "anharmonic_fundamental": 3376}, "with_D": {"harmonic": 2575, "anharmonic_fundamental": 2496}}]}, "higher_forms_with_the_passivant": {"charge +2": {"r²SCAN": [{"eV_higher": 0.28, "net_spin_moment_mu_B": 0, "new_bonds_angstrom": {"C181–N283": 1.49, "C181–H284": 1.1, "Si200–N283": 1.72, "Si215–N283": 1.72}, "broken_bonds_angstrom": {"Si176–C181": 3.84, "Si178–C181": 3.79}}]}, "charge +1": {"HSE06": [{"eV_higher": 0.15, "net_spin_moment_mu_B": 1, "new_bonds_angstrom": {"C181–N283": 1.49, "C181–H284": 1.1, "Si200–N283": 1.71, "Si215–N283": 1.72}, "broken_bonds_angstrom": {"Si176–C181": 3.68, "Si178–C181": 3.79}}], "r²SCAN": [{"eV_higher": 0.2, "net_spin_moment_mu_B": 1, "new_bonds_angstrom": {"C181–N283": 1.5, "C181–H284": 1.1, "Si200–N283": 1.71, "Si215–N283": 1.72}, "broken_bonds_angstrom": {"Si176–C181": 3.67, "Si178–C181": 3.77}}, {"eV_higher": 0.35, "net_spin_moment_mu_B": 1, "new_bonds_angstrom": {"C181–N283": 1.5, "C181–H284": 1.1, "Si200–N283": 1.72, "Si215–N283": 1.72}, "broken_bonds_angstrom": {"Si176–C181": 3.67, "Si178–C181": 3.78}}, {"eV_higher": 1.71, "net_spin_moment_mu_B": 1, "new_bonds_angstrom": {"C181–H284": 1.1, "Si200–N283": 1.71, "Si215–N283": 1.71}, "broken_bonds_angstrom": {"Si176–C181": 3.28}}, {"eV_higher": 2.68, "net_spin_moment_mu_B": 1, "new_bonds_angstrom": {"C160–C181": 1.76, "Si175–H284": 1.47, "Si200–N283": 1.7, "Si215–N283": 1.69}, "broken_bonds_angstrom": {"Si175–C181": 2.75}}]}, "charge 0": {"HSE06": [{"eV_higher": 0.39, "net_spin_moment_mu_B": 2, "new_bonds_angstrom": {"Si178–H182": 1.48, "C181–N283": 1.41, "C181–H284": 1.09, "Si200–N283": 1.73, "Si215–N283": 1.74}, "broken_bonds_angstrom": {"Si176–C181": 3.72, "Si178–C181": 3.66, "C181–H182": 3.18}}], "r²SCAN": [{"eV_higher": 0.05, "net_spin_moment_mu_B": 0, "new_bonds_angstrom": {"Si200–N283": 1.69, "Si215–N283": 1.7, "N283–H284": 1.02}}, {"eV_higher": 0.14, "net_spin_moment_mu_B": 0, "new_bonds_angstrom": {"Si200–N283": 1.7, "Si215–N283": 1.7, "N283–H284": 1.02}}, {"eV_higher": 0.19, "net_spin_moment_mu_B": 2, "new_bonds_angstrom": {"Si178–H182": 1.48, "C181–N283": 1.42, "C181–H284": 1.09, "Si200–N283": 1.73, "Si215–N283": 1.74}, "broken_bonds_angstrom": {"Si176–C181": 3.72, "Si178–C181": 3.66, "C181–H182": 3.19}}, {"eV_higher": 0.49, "net_spin_moment_mu_B": 0, "new_bonds_angstrom": {"Si178–H182": 1.49, "C181–N283": 1.38, "C181–H284": 1.09, "Si200–N283": 1.77, "Si215–N283": 1.78}, "broken_bonds_angstrom": {"Si176–C181": 3.41, "Si178–C181": 3.6, "C181–H182": 3.1}}, {"eV_higher": 0.99, "net_spin_moment_mu_B": 0, "new_bonds_angstrom": {"C181–N283": 1.5, "C181–H284": 1.1, "Si200–N283": 1.71, "Si215–N283": 1.71}, "broken_bonds_angstrom": {"Si176–C181": 3.58, "Si178–C181": 3.76}}, {"eV_higher": 1.13, "net_spin_moment_mu_B": 0, "new_bonds_angstrom": {"C181–N283": 1.5, "C181–H284": 1.1, "Si200–N283": 1.71, "Si215–N283": 1.71}, "broken_bonds_angstrom": {"Si176–C181": 3.57, "Si178–C181": 3.77}}, {"eV_higher": 1.3, "net_spin_moment_mu_B": 0, "new_bonds_angstrom": {"C181–H284": 1.1, "Si200–N283": 1.64, "Si215–N283": 1.63}, "broken_bonds_angstrom": {"Si176–C181": 3.31}}]}, "charge −1": {"r²SCAN": [{"eV_higher": 0.28, "net_spin_moment_mu_B": 1, "new_bonds_angstrom": {"C181–N283": 1.51, "C181–H284": 1.1, "Si200–N283": 1.71, "Si215–N283": 1.71}, "broken_bonds_angstrom": {"Si176–C181": 3.51, "Si178–C181": 3.57}}, {"eV_higher": 0.33, "net_spin_moment_mu_B": 1, "new_bonds_angstrom": {"C181–H284": 1.09, "Si200–N283": 1.63, "Si215–N283": 1.62}, "broken_bonds_angstrom": {"Si176–C181": 3.18}}, {"eV_higher": 1.13, "net_spin_moment_mu_B": 1, "new_bonds_angstrom": {"Si175–H284": 1.48, "Si200–N283": 1.62, "Si215–N283": 1.61}, "broken_bonds_angstrom": {"Si175–C181": 3.1}}]}, "charge −2": {"HSE06": [{"eV_higher": 0.14, "net_spin_moment_mu_B": 0, "new_bonds_angstrom": {"C181–H284": 1.09, "Si200–N283": 1.62, "Si215–N283": 1.62}, "broken_bonds_angstrom": {"Si176–C181": 3.09}}], "r²SCAN": [{"eV_higher": 0.04, "net_spin_moment_mu_B": 0, "new_bonds_angstrom": {"C181–H284": 1.09, "Si200–N283": 1.62, "Si215–N283": 1.62}, "broken_bonds_angstrom": {"Si176–C181": 3.11}}, {"eV_higher": 0.24, "net_spin_moment_mu_B": 0, "new_bonds_angstrom": {"Si178–H182": 1.48, "C181–N283": 1.49, "C181–H284": 1.09, "Si200–N283": 1.69, "Si215–N283": 1.7}, "broken_bonds_angstrom": {"Si176–C181": 3.44, "Si178–C181": 3.55, "C181–H182": 3.15}}, {"eV_higher": 0.59, "net_spin_moment_mu_B": 0, "new_bonds_angstrom": {"Si175–H284": 1.47, "Si200–N283": 1.61, "Si215–N283": 1.61}, "broken_bonds_angstrom": {"Si175–C181": 3.16}}]}}, "charges_tried_and_not_held_with_the_passivant": {"r²SCAN": {"+4": "a hole lay in the stack's own filled states, wholly or in part", "+3": "a hole lay in the stack's own filled states, wholly or in part"}}, "run_times": ["r²SCAN relaxation in our DFT code, 24 runs (281 to 283 atoms): 48 to 627 s each on 16 vCPUs (AMD EPYC, AMD EPYC 9755, Intel Xeon).", "search of the defect's forms with the learned potential PET-MAD, 5 runs (281 to 283 atoms): 477 to 1,989 s each on 16 vCPUs (AMD EPYC, Intel Xeon).", "r²SCAN single point with a search for lower states in our DFT code, 4 runs (281 to 282 atoms): 93 to 275 s each on 16 vCPUs (AMD EPYC, Intel Xeon).", "r²SCAN rough single points on the proposed forms in our DFT code, 16 runs (281 to 283 atoms): 55 to 144 s each on 16 vCPUs (AMD EPYC, AMD EPYC 9755, Intel Xeon 6975P-C).", "relaxations with a learned potential, and not DFT, 20 runs (281 to 283 atoms): 7 to 27 s each on one shared H100.", "HSE06 relaxation in our DFT code (282 atoms): 221 s on 16 vCPUs (AMD EPYC).", "HSE06 single point with a search for lower states in our DFT code, 4 runs (281 to 282 atoms): 29 to 35 s each on one H200.", "HSE06 relaxation in our DFT code, 3 runs (281 atoms): 12 to 26 s each on one H200.", "HISS single point with a search for lower states in our DFT code, 4 runs (281 to 282 atoms): 42 to 53 s each on one H200.", "TASK single point with a search for lower states in our DFT code, 4 runs (281 to 282 atoms): 84 to 431 s each on 16 vCPUs (AMD EPYC, Intel Xeon).", "r²SCAN relaxation in our DFT code, 81 runs (282 to 283 atoms): 10 to 35 s each on one H100.", "r²SCAN single point with a search for lower states in our DFT code, 8 runs (283 atoms): 11 to 17 s each on one H100.", "HSE06 relaxation in our DFT code, 8 runs (283 atoms): 16 to 25 s each on one H100.", "HSE06 single point with a search for lower states in our DFT code, 5 runs (283 atoms): 30 to 39 s each on one H100.", "HISS single point with a search for lower states in our DFT code, 5 runs (283 atoms): 47 to 75 s each on one H100.", "TASK single point with a search for lower states in our DFT code, 5 runs (283 atoms): 11 to 20 s each on one H100.", "r²SCAN displacements of hydrogen in our DFT code (283 atoms): 319 s on 16 vCPUs (AMD EPYC 9755)."]}